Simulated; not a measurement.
{"formula": "SmS", "space_group": "Fm-3m", "property": "relaxed structure and ground state", "method": {"name": "HSEsol", "program": "dft", "in_general": "The crystal is relaxed with density functional theory in a plane-wave PAW code, using HSEsol, a hybrid of PBEsol with a quarter of exact exchange at short range, with spin. DFT starts from a learned potential's guess (PET-MAD or PET-OMat) where that lies near the starting structure, and from the starting structure too where the guess goes far. A few collinear magnetic orders are tried wherever a moment survives, and the relaxation keeps the starting symmetry unless such an order lowers it. All this is at 0 K, for perfectly ordered crystals, without zero-point energy, spin–orbit coupling, a Hubbard U or long-range dispersion forces. Here r²SCAN relaxes each crystal first and searches its magnetic orders. HSEsol then relaxes it again on a coarser k-mesh, and its energy is corrected to the usual mesh by the change that r²SCAN shows between the two. In HSE06, where we tested it, that leaves an error of about 2 meV per atom in an insulator, and up to 20 in a metal. Where both functionals give a crystal no moments and a gap of over 0.15 eV, and r²SCAN shows that the coarser mesh displaces its structure, that is corrected in the same way.", "caveats": ["Sm's 4f electrons are in the valence, without spin–orbit coupling or multiplets, so its moment is a spin moment alone. The real Sm²⁺ ion has no moment in its ground state, since its orbital moment cancels its spin. So the magnetic order here isn't real, though in our tests with r²SCAN+U it moved the gap by 0.5 eV.", "HSEsol keeps HSE06's screening length, which HSE06's authors chose partly by its agreement with 13 solids' measured band gaps.", "Its ground states have the 4f electrons of Sm in the valence, without multiplets, so a moment is a spin moment alone. The real Sm²⁺ ion has no moment in its ground state, since its orbital moment cancels its spin. So the magnetic order here isn't real, though in our tests with r²SCAN+U it moved the gap by 0.5 eV."]}, "notes": ["Sm's 4f electrons are in the valence, without spin–orbit coupling or multiplets, so its moment is a spin moment alone. The real Sm²⁺ ion has no moment in its ground state, since its orbital moment cancels its spin. So the magnetic order here isn't real, though in our tests with r²SCAN+U it moved the gap by 0.5 eV.", "HSEsol began from r²SCAN's result, and ran on a coarser k-mesh. Its energy is corrected to the usual mesh by the change that r²SCAN shows between the two, which in a metal leaves it uncertain by 5 to 20 meV per atom."], "structure": {"cell": {"a": 5.898}, "sites": [["Sm", "4a", 0, 0, 0], ["S", "4b", 0.5, 0.5, 0.5]], "relaxed_in": "HSEsol", "starting_structure": "a measured one from the Crystallography Open Database", "before_relaxation": {"space_group": "Fm-3m", "cell": {"a": 5.97}, "sites": [["Sm", "4a", 0, 0, 0], ["S", "4b", 0.5, 0.5, 0.5]]}}, "values": {"volume_Å3_per_atom": 25.64, "density_g_per_cm3": 5.91, "band_gap_eV": 0.0, "magnetic_order": "ferromagnetic", "net_spin_moment_μB_per_formula_unit": 6.0, "largest_atomic_spin_moment_μB": 5.84}, "measured": ["Measured at an unlisted temperature: a = 5.970 Å (Wyckoff, Crystal Structures, volume 1, 1963; COD 9008719). The relaxed volume is 3.6% smaller."], "notes_on_the_results": {"notes": ["Relaxed SmS: space group Fm-3m, 2 atoms in the primitive cell, 25.64 Å³ per atom, 5.91 g/cm³", "Neighbours: Sm has 6 S at 2.95 Å [SmS₆ octahedron]. S has 6 Sm at 2.95 Å.", "DFT ends in this structure both from the starting structure and from a learned potential's guess.", "Elemental Sm couldn't be calculated in HSEsol, so there is no formation energy.", "Magnetism: ferromagnetic, with a net moment of 6.00 μB per formula unit (μ₀M = 1.363 T). The pairs that S bridges at over 140° are Sm–S–Sm at 5.90 Å (180°). The moments within atomic spheres, whose radii are about 0.4 of each atom's shortest bond and so grow with it, are Sm 5.84, S −0.06 μB. r²SCAN searched the magnetic orders from 13 collinear starts, and its best with opposed spins was then relaxed in HSEsol too. In HSEsol that lies 13.2 meV per Sm above parallel spins, give or take 40 on these k-meshes, which is too little to rank them. Only one of the two has a gap, so they may differ in the state of their orbitals and not just in the coupling of their spins. In r²SCAN itself, the best order with opposed spins lies 37 meV per Sm above parallel spins.", "This state strains the crystal by up to 0.3%, which is averaged out in the structure above.", "r²SCAN had relaxed the crystal to 24.93 Å³ per atom.", "Band gap (HSEsol): none, as the valence and conduction bands overlap, by at least 0.13 eV."]}, "run_times": {"this_calculation": ["The learned potential PET-OMat, first guess at the structure, which DFT may not use (2 atoms): 8 s on 4 vCPUs (AMD EPYC).", "r²SCAN single point, 20 runs (spin-polarised): from 3 s (2 atoms, 6×6×6 k-mesh) to 96 s (8 atoms, 432 k-points, light settings) on 4 vCPUs, summing to 6.7 min.", "r²SCAN single point (4 atoms, 2,048 k-points, spin-polarised): 19 s on 16 vCPUs (AMD EPYC).", "r²SCAN relaxation, 3 runs (2 atoms, spin-polarised): from 16 s (9×9×9 k-mesh, 4 steps) to 1.7 min (13×13×13 k-mesh, 7 steps) on 4 vCPUs (Intel Xeon), summing to 3.2 min.", "r²SCAN relaxation (4 atoms, 2,048 k-points, spin-polarised, 4 steps): 76 s on 16 vCPUs (Intel Xeon).", "r²SCAN+U single point, 12 runs (spin-polarised): from 3 s (2 atoms, 5×5×5 k-mesh, light settings) to 94 s (4 atoms, 2,048 k-points) on 4 vCPUs (Intel Xeon), summing to 6.5 min.", "r²SCAN+U single point (8 atoms, 1,024 k-points, spin-polarised): 77 s on 16 vCPUs (Intel Xeon).", "r²SCAN+U search for the lowest filling of the orbitals, 2 runs (2 atoms, 4×4×4 k-mesh, spin-polarised, light settings): 6 to 10 s each on 4 vCPUs (Intel Xeon).", "HSEsol single point, 4 runs (spin-polarised): from 1.9 min (2 atoms, 10×10×10 k-mesh) to 19 min (4 atoms, 500 k-points) on 16 vCPUs (Intel Xeon), summing to 26 min.", "PBEsol+U single point, 4 runs (spin-polarised): from 3 s (2 atoms, 4×4×4 k-mesh) to 13 s (4 atoms, 36 k-points) on 4 vCPUs (Intel Xeon), summing to 31 s.", "PBEsol+U search for the lowest filling of the orbitals, 2 runs (spin-polarised, light settings): 12 s (2 atoms, 4×4×4 k-mesh) and 55 s (4 atoms, 36 k-points) on 4 vCPUs (Intel Xeon).", "HSEsol relaxation, 2 runs (spin-polarised, 4 steps): 4.6 min (2 atoms, 10×10×10 k-mesh) and 5.7 min (4 atoms, 500 k-points) on 16 vCPUs.", "Together these used 12 vCPU-hours."]}}